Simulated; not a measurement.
{"property": "adsorption energy beyond DFT", "adsorbate": "SiCl4", "adsorbate_name": "silicon tetrachloride", "adsorbate_formula": "Cl4Si", "surface": "bare Ta(110)", "series": ["Adsorption of the chlorosilanes on bare Ta(110), changing the number of Cl", "Adsorption of the compounds SiX4 on bare Ta(110), changing the ligands", "Adsorption of the compounds MCl4 on bare Ta(110), changing the central atom M", "Adsorption of SiCl4 on the close-packed faces of bare metals, changing the metal"], "definition": "The energy of the slab with one adsorbate, less those of the relaxed clean slab and the free adsorbate, so that a negative one means binding. It has no zero-point, thermal or spin–orbit term.", "slab": "The slab was cut from the bulk crystal, with 4 atomic layers. The lowest 2 are held at the bulk's places. Its cell has 64 Ta, and one adsorbate on one side, which is 0.81 per nm².", "structures": "A value beyond DFT is from single points on r²SCAN+rVV10's lattice and structures, and not at its own minimum. The structure with the adsorbate is the lowest found in which it stays whole, from poses that learned potentials proposed. 3 of its Cl are each bonded to 1 Ta of the surface.", "methods": {"RPA": "Exact exchange and the RPA's correlation on PBEsol's orbitals, with PAW, cutoffs of 570 eV for the orbitals and 200 eV for the response, and the DFT code's own corrections for that cutoff and for the mesh. It takes the whole slab, without spin, in a cell 26 Å high, with a shifted 2×2 mesh, and the free adsorbate in a box. The slab has Fermi–Dirac smearing of 0.1 eV.", "the functionals": "Plane-wave PAW DFT, with a dipole correction and Gaussian smearing of 0.2 eV, extrapolated to none. r²SCAN+rVV10 relaxed the slabs at a cutoff of 570 eV with a shifted 3×3 mesh. rev-vdW-DF2 and vdW-DF2 each relaxed the lowest structure and its references again, with no search of its own (so a looser form may be lower in it) and with the slab scaled to its own lattice, at 510 eV (570 for vdW-DF2). The free adsorbate is in a box, at Γ with 0.01 eV of smearing. The DFT code's cutoffs are the middle of a smooth edge, and its single points have its search for lower electronic states. The slab's runs have no spin."}, "known_errors": {"beyond DFT": "This sort of face and adsorbate is unchecked against measurements. Against 16 measured energies of NH₃ and small organic molecules on Cu, Ag, Au and Pt, RPA erred by 0.12 eV (18%) on average, and missed our marks for changes between like cases; r²SCAN+rVV10 erred by 0.22 eV (31%) in the same cases. In tests of convergence alone, a finer mesh or a higher response cutoff moved the RPA by 0.01 eV (1%) on average.", "the functionals": "Against 16 measured energies of NH₃ and small organic molecules on Cu, Ag, Au and Pt, r²SCAN+rVV10 failed our check. It missed them by 0.22 eV on average (31% of their mean), always binding too strongly, and changes between like cases by 0.22 eV (42%). The other methods' errors in the energies were 11% in rev-vdW-DF2, 34% in vdW-DF2 and 55% in RPBE (4 cases). None of those adsorbates had Cl or Si. Against the RPA on its own structures, on Cu, Ru, Mo and TiN, r²SCAN+rVV10 bound molecules more strongly by 0.42 eV on average (44%, in 38 cases), and atoms and radicals by 0.45 eV (12%, in 17). rev-vdW-DF2 did so by 21% and 13%. In 70 random cases, two searches that were at least as thorough as this one differed by over 0.05 eV in five (by up to 1.2 eV, or about 50%), and in a sixth only one of them found a minimum with the molecule whole. So a lower structure is missed in a few per cent or more. In 25 cases, 1.3 to 2 times the area moved the energy by 0.02 eV on average (1%), and 0.19 at most. On ten metallic faces two more held layers moved CO's and O's energies by 0.06 eV on average (2%), and by 0.13 at most."}, "notes": ["In r²SCAN+rVV10 the search also met a lower product of a reaction, so the whole adsorbate is at best metastable."], "adsorption_energy_eV": {"RPA": -0.15, "r²SCAN+rVV10": -0.51, "rev-vdW-DF2": -0.39, "vdW-DF2": -0.34}, "agreement": "All the methods agree on the sign.", "structure": {"about": "In Å, from the slab's nearest atom, with z along the outward normal.", "cell_ang": [[11.41, 0.0, 0.0], [-3.803, 10.757, 0.0], [0.0, 0.0, 28.0]], "adsorbate": ["Si 1.32 -0.93 3.58", "Cl -0.25 0.18 2.88", "Cl 1.32 -0.93 5.60", "Cl 1.11 -2.84 2.89", "Cl 3.05 -0.09 2.89"], "nearest_atoms_of_the_slab": ["Ta 0.00 0.00 0.00", "Ta 0.98 -2.73 -0.01", "Ta 2.90 -0.02 -0.01", "Ta -0.93 2.70 -0.09", "Ta -2.85 -0.02 -0.09", "Ta 5.76 -0.02 -0.09", "Ta 1.94 -5.42 -0.09", "Ta 3.88 -2.74 -0.10", "Ta 1.94 2.67 -0.11", "Ta -1.87 -2.72 -0.11"]}, "run_times": ["the RPA on PBEsol's orbitals, in the DFT code, 2 runs (64 to 69 atoms): 354 to 375 s each on one H200.", "the RPA on PBEsol's orbitals, for the free adsorbate, in the DFT code (5 atoms): 21 s on one H100."]}